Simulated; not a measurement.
{"formula": "Li6NIBr2", "space_group": "C2/m", "property": "orbital make-up of the electronic states", "method": {"name": "r²SCAN, with Löwdin's projections of the states", "program": "our DFT code", "known_error": "In our tests on 61 crystals, our DFT code and VASP agreed within 0.05 eV on a centre and 1 point on a share nine times in ten, but another choice of orbitals often changes a share by 10 to 60% of itself, and typically moves a centre by 0.1 eV, or by 0.3 for an early metal's d and 0.7 for a metal's p."}, "notes": ["Our DFT code projects the states on free atoms' orbitals, made orthogonal by Löwdin's method, and our own script averages over energy, so counts and shares are approximate.", "A shell's centre is the mean energy of the middle 80% of its filled states, over all its element's atoms, and its marks are the means around their 10% and 90% points. Its count includes its share of the bonds, so a formally empty shell has one too.", "What a shell has below the lowest energy that is counted, as in the 2s bands of N, O and F, is left out, so its count can be short.", "Energies are from the valence-band top, and states are counted down to −12 eV. A shell may have gaps between its marks, so its centre is a mean and needn't be a level. Weight in a distant band can pull a mark far out, and the centre too.", "The shares of the highest filled and the lowest empty state are means over any states that are degenerate with them. Those within 0.3 eV can differ, since a flatter band nearby can outweigh that state.", "These states are calculated without spin–orbit coupling, which would split Br 4p and I 5p.", "The remaining notes are on the crystal's structure and ground state.", "The gap in r²SCAN is typically 20 to 30% too narrow, by our tests."], "caution": "Some of these results are doubtful; see the notes after them.", "values": {"filled_shells": {"N 2p": {"electrons_per_atom": 5.1, "centre_eV": -0.2, "lower_mark_eV": -0.3, "upper_mark_eV": -0.1}, "I 5p": {"electrons_per_atom": 5.6, "centre_eV": -2.54, "lower_mark_eV": -3.9, "upper_mark_eV": -1.8}, "Br 4p": {"electrons_per_atom": 5.7, "centre_eV": -3.51, "lower_mark_eV": -4.1, "upper_mark_eV": -2.5}}, "shares_within_0.3_eV_of_the_valence_band_top_percent": {"N 2p": 82, "Br 4p": 3, "I 5p": 2, "the rest": 13}, "shares_within_0.3_eV_of_the_conduction_band_bottom_percent": {"N 2p": 1, "I 5p": 1, "Br 4p": 1, "the rest": 98}, "shares_of_the_highest_filled_state_percent": {"N 2p": 82, "I 5p": 7, "Br 4p": 1, "the rest": 11}, "shares_of_the_lowest_empty_state_percent": {"the rest": 100}}, "structure": {"cell": {"a": 8.535, "b": 8.345, "c": 6.765, "beta": 124.14}, "sites": [["Li", "4i", 0.1191, 0, 0.8292], ["Li", "8j", 0.1563, 0.1674, 0.2181], ["N", "2a", 0, 0, 0], ["I", "2b", 0, 0.5, 0], ["Br", "4h", 0, 0.2297, 0.5]], "relaxed_in": "r²SCAN", "starting_structure": "a calculated one, made by putting other elements into a structure from the Materials Project or the Crystallography Open Database and relaxing it with the learned potential PET-OMat"}, "ground_state": {"method": "r²SCAN", "program": "our DFT code", "energy_above_hull_meV_per_atom": 18, "magnetic_order": "none"}, "notes_on_the_results": {"notes": ["The rest of the states lies in shells that aren't named, such as most elements' outer s, or in no orbital, as between the atoms. At the conduction-band bottom it is so large that the named shells are a poor description. Most metals' empty p shells aren't projected on, so their neighbours' counts and shares take in part of that weight.", "The remaining notes are on the crystal's structure and ground state.", "The competing phase LiI in space group P6_3mc has its ions in tetrahedra, and isn't the usual form, which is rock salt."]}, "run_times": {"this_property": ["Our DFT code, r²SCAN single point with density of states (10 atoms, 5×5×5 k-mesh, 1,210-point k-mesh for the density of states): 20 s on 16 vCPUs (Intel Xeon)."]}}